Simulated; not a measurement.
{"formula": "Ba2Mg12Al5", "space_group": "R-3m", "property": "optical response and colour of a metal", "method": {"name": "r²SCAN", "program": "dft", "known_error": "In our tests on 21 metals, its reflectance near 633 nm missed the measured one by 4 percentage points in the median, but by 19 to 28 in copper, TiN and AuAl₂, and in an earlier test by 38 in VN."}, "notes": ["The spectrum is that of independent particles, without local fields or spin–orbit coupling. The free electrons' damping isn't calculated, but taken as 0.1 eV. The transitions between bands are smeared by 0.1 eV, and their lifetimes, which would smooth peaks and dips, are left out.", "A reflectance is a flat surface's at normal incidence, and the colour is that of its mirror reflection in daylight. They and ε are means over polarisations. The film is free-standing and has that mean ε, and the sunlight is AM1.5G. The sphere is far smaller than the wavelength, and a value for a range is a mean over photon energy.", "The lowest plasmon is taken as the first energy at which ε₁ rises through zero with an ε₂ under 2, or under 5 if that zero is sharp. The strongest peak of energy loss can lie far higher. Over 8 eV ε₁ often grazes zero, so the plasmon can be many eV wide, and another zero could have counted. Its energy hasn't been tested against measurement."], "values": {"unscreened_plasma_energy_of_free_electrons_eV": 3.38, "least_unscreened_plasma_energy_over_polarisations_eV": 3.27, "polarisation_of_plasmon_and_onset": "none, as they are those of the mean ε", "lowest_plasmon_eV": 10.97, "interband_onset_eV": null, "reflectance_percent": {"450 nm": 76, "550 nm": 77, "633 nm": 75, "650 nm": 75}, "permittivity_at_633_nm": {"ε1": -22, "ε2": 26}, "interband_ε2": {"0.5 eV": 98, "0.75 eV": 89, "1 eV": 75, "1.25 eV": 52, "1.5 eV": 40, "2 eV": 25, "3 eV": 7.8, "5 eV": 1.8}, "plasmonic_quality_−ε1/ε2_at_633_nm": 0.83, "colour_CIELAB": {"L*": 90, "a*": -1, "b*": 0, "C*": 1}, "sunlight_absorbed_by_an_opaque_piece_percent": 25, "daylight_through_a_10_nm_film_percent": 17, "width_of_hyperbolic_range_eV": 0.0, "absorption_of_a_small_sphere_in_water_um2_per_um3": {"400 to 700 nm": 10, "700 to 1350 nm": 2.7}, "mean_interband_ε2_from_800_to_2500_nm": 69}, "structure": {"cell": {"a": 10.287, "c": 14.918}, "sites": [["Ba", "6c", 0, 0, 0.327], ["Mg", "18f", 0.2904, 0, 0], ["Mg", "18h", 0.1634, 0.8366, 0.1788], ["Al", "6c", 0, 0, 0.0911], ["Al", "9d", 0.5, 0, 0.5]], "relaxed_in": "r²SCAN", "starting_structure": "a calculated one from the Alexandria database"}, "ground_state": {"method": "r²SCAN", "program": "dft", "energy_above_hull_meV_per_atom": 35, "magnetic_order": "none"}, "notes_on_the_results": {"notes": ["The free electrons' plasma energy is 3.38 eV (3.4 across c and 3.3 along c). The mean ε₁ first rises through zero at 0.54 eV, but with an ε₂ of 101 that is too damped to count as a plasmon. The lowest zero that is sharp, or has little loss, is the plasmon at 10.97 eV.", "The mean ε₂ of the transitions between bands is already over 1 at 0.3 eV, the lowest energy that is looked at, so no onset is given. A clear window, in which it stays under 1 just above the plasmon, is looked for only where the plasmon lies under 5 eV.", "The absorption of a small sphere of it in water has no strong, clear peak between 0.5 and 5 eV, but rises to 209 μm² per μm³ by 5 eV. The sphere's plasmon needs ε₁ near −3.5 and a small ε₂.", "From 0.44 eV to 0.59 eV, ε₁ is negative for one polarisation and positive for another, and that is the widest of several such stretches. But to count as hyperbolic it has to be larger in size than ε₂ in both, and no such range is 0.05 eV wide. Within that stretch it comes nearest at 0.52 eV, where ε is −9.1 + 106i across c and 8.9 + 98i along c."]}, "run_times": {"this_property": ["r²SCAN single point with independent-particle optics (19 atoms, 175 k-points, 215 bands, k·p interpolation between the k-points): 51 s on 16 vCPUs (AMD EPYC)."]}}